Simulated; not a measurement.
{"material": "amorphous Zr₆₇Ti₂₅Ta₈ oxide", "nominal_atomic_percent": {"O": 67.11, "Ta": 2.63, "Ti": 8.22, "Zr": 22.04}, "how_its_cells_were_made": "The learned potential PET-MAD-S 1.6 cooled 6 melts of about 99 atoms (starting temperature 3500 to 3900 K) at 77 to 87 K/ps, with its pressure corrected to DFT's, to 45% of their starting temperature, and then to 300 K in a few ps. VASP, in r²SCAN+rVV10 without spin, then relaxed each glass's atoms and volume at 0 K. Springs kept the hot anions from pairing. So fast a quench leaves more disorder than a real glass has, and the composition may really crystallise or unmix.", "cell": "Number 5 of 6. One cell's values scatter about the glass's.", "atoms_in_the_cell": {"O": 65, "Ta": 2, "Ti": 8, "Zr": 22}, "structure": {"method": "A learned potential's quench, last relaxed in r²SCAN+rVV10 by our DFT code.", "cubic_cell_side_angstrom": 10.672, "positions_angstrom": {"O": [[1.41, 10.09, 4.56], [1.04, 2.34, 6.06], [5.59, 3.29, 5.52], [4.35, 0.16, 0.56], [2.37, 7.12, 4.42], [9.51, 0.15, 8.61], [8.62, 3.06, 3.44], [6.93, 9.45, 9.55], [10.08, 7.76, 5.29], [9.97, 6.59, 10.4], [8.59, 5.92, 3.92], [4.36, 5.77, 9.17], [5.61, 3.87, 8.14], [7.56, 6.84, 1.43], [2.13, 1.09, 9.61], [0.19, 8.52, 8.21], [6.2, 1.79, 3.26], [7.58, 1.77, 0.48], [4.8, 8.13, 8.33], [10.36, 1.33, 0.11], [2.66, 9.04, 9.33], [0.58, 9.21, 0.36], [8.94, 2.02, 6.44], [8.13, 0.31, 4.38], [3.27, 9.0, 6.15], [7.74, 8.55, 3.54], [10.66, 2.55, 8.42], [7.75, 8.61, 6.9], [5.61, 9.2, 4.89], [8.86, 4.42, 1.34], [2.03, 0.87, 1.63], [6.91, 6.22, 7.6], [6.52, 0.95, 6.17], [6.06, 4.47, 3.01], [5.17, 8.02, 0.61], [1.71, 7.0, 6.94], [6.45, 4.38, 0.23], [3.67, 9.6, 3.18], [7.95, 4.32, 6.05], [8.71, 3.97, 9.04], [1.3, 4.61, 7.57], [4.87, 0.1, 8.39], [0.85, 5.84, 2.15], [6.42, 6.38, 5.24], [3.4, 1.95, 7.04], [9.62, 5.86, 7.4], [6.81, 10.01, 1.44], [1.74, 10.53, 7.31], [9.95, 10.09, 5.95], [2.84, 3.52, 9.91], [0.55, 3.12, 2.56], [4.7, 7.04, 3.29], [2.45, 7.87, 1.5], [0.11, 8.3, 2.64], [7.41, 7.17, 9.73], [0.16, 4.71, 5.1], [4.03, 5.39, 6.35], [3.04, 4.54, 3.92], [1.73, 6.59, 10.14], [4.95, 2.21, 9.85], [4.14, 2.89, 1.55], [7.21, 1.31, 8.6], [3.31, 1.58, 4.38], [3.92, 5.53, 0.93], [10.41, 0.16, 2.75]], "Ta": [[5.82, 4.99, 6.55], [4.61, 4.28, 10.24]], "Ti": [[3.37, 1.58, 0.32], [4.04, 8.45, 4.47], [6.65, 7.97, 8.24], [0.31, 1.55, 1.8], [2.11, 1.04, 5.67], [6.88, 8.32, 0.53], [0.54, 7.37, 0.96], [3.64, 9.56, 7.9]], "Zr": [[7.26, 3.21, 1.88], [8.46, 6.63, 5.9], [2.93, 6.12, 2.6], [6.48, 10.27, 3.49], [1.74, 9.65, 2.48], [8.24, 5.43, 10.35], [5.39, 1.91, 7.55], [8.35, 0.02, 6.92], [3.63, 7.37, 10.18], [1.01, 8.81, 6.21], [0.52, 6.55, 8.53], [2.1, 5.46, 5.69], [1.95, 2.71, 8.28], [8.94, 2.0, 9.49], [9.95, 3.79, 6.87], [10.09, 4.67, 3.14], [7.52, 2.45, 5.02], [0.69, 10.24, 9.34], [9.54, 9.39, 3.99], [6.68, 6.41, 3.21], [6.15, 0.48, 10.33], [4.38, 3.0, 3.56]]}}, "density": {"method": "The volume that VASP's r²SCAN+rVV10 gave after the learned potential's quench.", "known_error": "It was 4% from the measured density (root mean square) in 45 oxide glasses and dense films.", "g_per_cm3": 5.18}, "thermal_conductivity": {"method": "Calculated by the harmonic theory of Allen and Feldman, in r²SCAN+rVV10 without spin, by our plane-wave PAW DFT code. That relaxed the cell's atoms again at its volume, to 0.003 eV/Å, and found its force constants by perturbation theory, at 500 eV and Γ. They were interpolated to 4×4×4 wavevectors, with the long-ranged forces of the Born charges. A mode's diffusivity sums its couplings to the others by the heat flux, and we gave that sum's delta function a Gaussian's standard deviation of 1.2 meV, which is four spacings of the lower half of the modes. The modes have Bose–Einstein statistics, and the structure is frozen at every temperature. Anharmonicity, the long free paths of sound waves, any electrons' heat and a film's interfaces are left out.", "known_error": "It usually reads low, and it failed its check on films. For about 55 bulk oxide glasses at room temperature, it gave a median 0.8 of the measured value, and 0.65 to 1.1 for eight in ten. About a quarter of those were measured as diffusivities, which we multiplied by our own heat capacities. For 19 oxide and nitride films the median was 0.8 too, but that range was 0.5 to 1.6, and it predicted the changes between one laboratory's films no better than assuming none. In–Zn and In–Ga–Zn oxides read 0.45 to 0.75, and no oxide of Hf or Zr could be checked. Other temperatures are nearly unchecked, and the cold values can be much lower still, as Si₃N₄'s was at 100 K.", "at_300_k_w_per_m_k": 0.975, "along_x_y_and_z_at_300_k_w_per_m_k": [0.944, 0.977, 1.0], "by_temperature_w_per_m_k": {"100 K": 0.456, "150 K": 0.657, "200 K": 0.801, "250 K": 0.903, "300 K": 0.975, "400 K": 1.06, "500 K": 1.12, "600 K": 1.15}}, "dielectric_response": {"method": "Perturbation theory in r²SCAN+rVV10 by our DFT code, on a shifted 2×2×2 mesh, with the ions' part from the harmonic modes at Γ. One soft mode can dominate that part in a cell.", "known_error": "These weren't themselves checked against measurements. In 356 oxide cells both constants were a median 2% above those of a method in VASP, whose static constant erred by about 25% against measured oxides. That one was 1.6 to 1.8 times too high for five of nine films with much La or Zr, and only 0.4 to 0.6 of the four highest measured constants, those of Nb₂O₅, SrTa₂O₆, LaLuO₃ and a bismuth borate.", "electronic_dielectric_constant": 4.77, "static_dielectric_constant": 23.4, "mean_born_charges_e": {"O": -2.59, "Ta": 6.41, "Ti": 4.68, "Zr": 5.38}}, "run_times": ["r²SCAN+rVV10 relaxation, perturbation theory with a field and Allen–Feldman sums in our DFT code (97 atoms): 549 s on 16 vCPUs (AMD EPYC)."]}